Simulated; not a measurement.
{"formula": "LiInTeS", "space_group": "Cc", "property": "electric field gradients and quadrupole couplings", "method": {"name": "r²SCAN+rVV10", "program": "dft", "known_error": "In our tests on 74 crystals, 83 quadrupole couplings of various elements lay typically 10% from the measured ones, and within 25% four times in five, though small ones can be far off."}, "notes": ["The gradients are for atoms at rest. Vzz is the tensor's principal value of largest size. A coupling is the size of eQVzz/h, for the isotope's tabulated quadrupole moment Q (Stone, IAEA, INDC(NDS)-0833, 2021).", "Spin–orbit coupling is left out, which can move the gradients at and beside In and Te. In our tests it moved some heavy elements' by next to nothing, and Bi's in Bi₂Se₃ by over half.", "The remaining notes are on the crystal's structure and ground state.", "The gap in r²SCAN+rVV10 is typically 20 to 30% too narrow, by our tests."], "caution": "Some of these results are doubtful; see the notes after them.", "values": {"sites": {"Li": {"Vzz_1e21_V_per_m2": -0.101, "asymmetry": 0.76, "isotope": "7Li", "quadrupole_coupling_size_MHz": 0.098, "highest_NQR_line_MHz": 0.054}, "In": {"Vzz_1e21_V_per_m2": 1.01, "asymmetry": 0.33, "Vzz_axis": "at 47° to its shortest bond (to S)", "isotope": "115In", "quadrupole_coupling_size_MHz": 18.8, "highest_NQR_line_MHz": 3.11}, "Te": {"Vzz_1e21_V_per_m2": -38.7, "asymmetry": 0.53}, "S": {"Vzz_1e21_V_per_m2": -9.65, "asymmetry": 0.87, "isotope": "33S", "quadrupole_coupling_size_MHz": 16.2, "highest_NQR_line_MHz": 9.07}}}, "structure": {"cell": {"a": 8.57, "b": 8.582, "c": 7.214, "beta": 125.02}, "sites": [["Li", "4a", 0, 0.1574, 0], ["In", "4a", 0.0437, 0.3868, 0.5018], ["Te", "4a", 0.1485, 0.1146, 0.7517], ["S", "4a", 0.1568, 0.3779, 0.251]], "relaxed_in": "r²SCAN+rVV10", "starting_structure": "a calculated one from the Open Quantum Materials Database"}, "ground_state": {"method": "r²SCAN+rVV10", "program": "dft", "energy_above_hull_meV_per_atom": 19, "magnetic_order": "none"}, "notes_on_the_results": {"notes": ["By Löwdin's projections, In's p orbital along the axis of Vzz holds 0.55 electrons, and the two across it 0.54 each on average. These counts move charge from anions to cations, so they compare only between sites with like neighbours, and to about 0.03 electron. In our tests an imbalance of under 0.2 electron followed the gradient poorly.", "Where the asymmetry is near 1, Vzz's sign and axis say little."]}, "run_times": {"this_property": ["r²SCAN+rVV10 single point with electric field gradients (8 atoms, 180 k-points): 37 s on 4 vCPUs (Intel Xeon).", "r²SCAN+rVV10 single point (8 atoms, 180 k-points): 42 s on 4 vCPUs (Intel Xeon).", "Together these used 5.3 vCPU-minutes."]}}